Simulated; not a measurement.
{"material": "amorphous SiO₂/largely crystalline HfO₂ with an oxide layer of 50% Ga and 50% Li", "family": "dipole layers between amorphous silica and largely crystalline hafnia", "design": {"dopant": "Li", "codopant": "Ga", "share": 50}, "added_cations_1e14_per_cm2": {"Ga": 3.63, "Li": 3.63}, "method": "Learned potentials made this structure. NEP89 quenched the two films, and PET-MAD relaxed them, and then, with every mass set to 25 u, melted the middle of the stack at 5000 K, held it at 3200 K for 4.5 ps, cooled it to 1400 K in 9 ps and then to 100 K, and relaxed it. r²SCAN at 500 eV (PAW, Γ point, dipole correction) then relaxed it for up to 12 steps, towards 0.12 eV/Å. Atoms tagged 0 stayed where the potentials put them, and those tagged 2 moved as one body. The undoped stacks' and crystalline oxides' values were calculated beforehand in the DFT code, with the same PAW files. A threshold shift is the vacuum step of a blank, which is the same stack with a layer of HfO₂, less this stack's.", "check_against_measurements": "This method missed its check: for six elements, differences between mean shifts were 0.32 V off, where 0.25 was allowed and predicting no change gives 0.44. That supports a large change's direction, and not its size. The other quantities are unchecked. No measured shift was compared for Ga. No measured shift was compared for Li.", "limits": "There is no silicon channel, gate metal or fixed charge, and the layer was put at the interface by hand. The potentials have no explicit long-range electrostatics. PET-MAD's energies favour large dipoles more than r²SCAN's do, so it probably exaggerates differences between layers. The slab's free faces can set its gap. The melt's height is fixed by an assumed volume for each oxide, which the added thickness mostly repeats.", "note": "This is one small glass. Its step scatters from glass to glass by 0.6 to 1.2 V, depending on the layer, so only the mean of many is a prediction. A state's shares are as the DFT code divides it among the atoms, and another division would give other shares.", "zero_of_the_shifts": "The blank only adds HfO₂ to HfO₂, which should shift nothing, yet its vacuum step lies 0.26 ± 0.05 V from that of the stack with no layer, for an unknown cause. So the zero of these shifts is unsure by about that much, and those from the blank were mostly more negative than the measured ones.", "threshold_shift_of_all_cells_V": {"mean": -0.603, "standard_error": 0.082, "cells": 127, "mean_from_the_stack_with_no_layer": -0.336}, "r2SCAN": {"vacuum_step_hafnia_less_silica_eV": -1.302, "slab_gap_eV": 3.66, "highest_filled_state_shares": {"O": 0.95, "Si": 0.0, "Hf": 0.04, "Li": 0.0, "Ga": 0.0}, "lowest_empty_state_shares": {"O": 0.47, "Si": 0.0, "Hf": 0.53, "Li": 0.0, "Ga": 0.0}, "threshold_shift_V": 0.336, "largest_force_left_eV_per_angstrom": 0.039, "dopants": {"Ga": {"effective_coordination_number": 3.86, "oxygen_bond_angstrom": 1.848, "share_of_its_oxygens_on_Si": 0.67, "share_of_its_oxygens_on_Hf": 0.6}, "Li": {"effective_coordination_number": 3.26, "oxygen_bond_angstrom": 1.979, "share_of_its_oxygens_on_Si": 0.42, "share_of_its_oxygens_on_Hf": 0.83}}, "Si_O_Si_bridges": 39, "oxygens_on_one_Si": 18, "O_O_bonds": 0}, "HSE06_on_that_structure": {"vacuum_step_hafnia_less_silica_eV": -1.417, "slab_gap_eV": 4.686}, "structure_from_the_learned_potentials": {"cell_angstrom": [10.5, 10.5, 28.0], "elements": "O Si Si Si O O O Si O O O O O O O Si O O Si Si O O Si O O Si O O Si O Si O Si O Si O O O Si O O O O O Si Si O O O Si O O O O Si O O Si O O O O O Si O Si O Si Si Si O O O O Hf O O O Hf Hf O Hf O Hf Hf O O Hf O O O O Hf O O O O Hf Hf O O O Hf O O Hf O O O O Hf O Hf Hf O O Hf Hf Hf O O O O O O O O O Hf O O Hf Hf Hf Hf O O O O Hf O O O O Li Ga O Ga Li Li Ga O O O Ga Li O O O O", "tags": "0001010110010101001110110111000101111000000100001001010101111010110001011212121111122222121211121222222211212221121212112122121111212212112221111111111111111111", "positions_angstrom": [[7.743, 0.365, 5.522], [9.655, 6.299, 8.141], [7.18, 1.645, 6.398], [9.783, 7.764, 10.582], [1.966, 5.513, 5.724], [2.165, 2.105, 10.795], [10.245, 7.582, 7.356], [1.824, 8.904, 10.132], [1.16, 10.217, 10.804], [6.762, 8.245, 5.328], [7.498, 1.3, 7.976], [0.339, 1.75, 13.162], [8.402, 5.485, 7.491], [6.89, 8.883, 12.15], [0.429, 5.288, 8.063], [0.914, 8.864, 15.353], [3.124, 0.401, 6.749], [3.268, 7.054, 7.487], [3.131, 7.207, 12.362], [1.208, 3.128, 13.24], [8.914, 9.088, 10.314], [9.973, 4.476, 5.771], [4.061, 4.86, 10.58], [4.204, 10.243, 14.987], [5.882, 6.712, 7.315], [9.358, 4.507, 12.705], [9.978, 7.707, 12.141], [6.953, 10.492, 10.115], [1.796, 0.036, 7.619], [5.55, 1.588, 6.198], [4.544, 6.226, 8.073], [0.725, 7.761, 9.884], [3.195, 3.532, 8.165], [9.062, 6.599, 9.637], [9.512, 1.706, 12.177], [5.622, 0.617, 16.869], [8.58, 0.399, 12.276], [1.057, 1.199, 8.513], [6.973, 10.341, 8.524], [4.412, 6.795, 5.189], [4.245, 4.676, 7.691], [9.366, 8.758, 5.337], [4.045, 2.17, 8.274], [2.859, 4.291, 9.613], [7.913, 9.271, 5.917], [8.308, 4.665, 6.093], [7.144, 5.593, 5.29], [2.264, 9.379, 8.664], [1.186, 3.832, 14.742], [2.872, 6.86, 5.909], [5.365, 10.351, 8.166], [4.903, 6.018, 9.67], [7.734, 9.245, 7.566], [2.922, 8.234, 11.1], [6.051, 6.814, 5.704], [10.047, 1.782, 10.638], [7.751, 3.126, 6.067], [7.848, 9.838, 11.287], [1.862, 6.78, 13.216], [3.747, 5.799, 11.867], [0.432, 4.178, 12.244], [1.903, 3.441, 7.153], [8.371, 5.588, 12.065], [0.908, 4.65, 6.63], [8.665, 3.028, 12.643], [5.402, 0.865, 15.27], [0.64, 10.018, 6.648], [0.274, 8.526, 6.156], [4.538, 0.976, 7.316], [1.007, 1.231, 10.165], [1.712, 7.989, 5.519], [7.804, 5.948, 16.752], [9.678, 5.311, 14.136], [2.15, 5.795, 20.99], [1.875, 2.114, 18.193], [10.124, 2.3, 20.784], [7.215, 2.638, 17.769], [2.151, 9.296, 20.993], [5.348, 2.103, 18.439], [3.873, 7.225, 16.744], [1.464, 9.762, 14.132], [0.231, 5.662, 18.575], [0.419, 9.661, 16.658], [3.617, 9.294, 22.39], [6.281, 0.551, 21.288], [7.397, 2.303, 20.991], [4.869, 5.801, 20.806], [6.281, 7.549, 21.289], [2.299, 1.859, 16.28], [4.912, 0.548, 22.763], [5.084, 5.871, 17.674], [7.727, 4.051, 22.807], [10.077, 9.549, 18.479], [3.732, 3.462, 17.692], [1.584, 4.123, 19.164], [7.394, 9.301, 20.994], [1.016, 0.443, 19.122], [3.617, 2.294, 22.39], [8.874, 2.3, 22.371], [10.166, 7.55, 22.738], [7.726, 0.552, 22.806], [10.122, 5.799, 20.783], [3.616, 5.795, 22.388], [4.869, 9.3, 20.807], [0.296, 7.611, 19.031], [1.202, 6.0, 14.937], [2.469, 7.544, 22.807], [3.556, 1.044, 18.6], [2.469, 4.045, 22.806], [4.912, 7.546, 22.764], [1.037, 0.545, 21.271], [4.208, 8.849, 17.898], [3.76, 5.053, 18.967], [1.037, 4.044, 21.269], [8.806, 0.47, 18.892], [2.468, 0.544, 22.811], [8.874, 2.422, 18.758], [8.874, 5.798, 22.371], [3.243, 3.36, 15.424], [2.659, 6.453, 18.218], [10.167, 4.046, 22.739], [8.911, 4.664, 18.852], [10.164, 0.549, 22.739], [4.912, 4.048, 22.765], [6.588, 7.521, 19.129], [4.87, 2.301, 20.808], [6.602, 0.211, 14.417], [8.152, 8.904, 17.355], [6.207, 9.312, 18.038], [6.15, 0.424, 19.25], [2.152, 2.293, 20.993], [7.063, 5.621, 18.489], [1.036, 7.546, 21.269], [8.873, 9.299, 22.371], [5.983, 8.9, 13.917], [7.396, 5.8, 20.992], [3.165, 5.414, 15.545], [5.81, 8.161, 16.028], [7.727, 7.549, 22.805], [6.281, 4.05, 21.289], [10.122, 9.299, 20.784], [2.834, 2.929, 13.283], [10.418, 2.594, 17.59], [5.828, 4.085, 19.264], [3.475, 9.789, 19.401], [9.073, 7.001, 13.488], [4.965, 2.402, 15.066], [3.103, 10.044, 13.487], [7.453, 5.801, 10.484], [10.179, 3.768, 16.075], [7.705, 7.608, 16.138], [2.139, 7.824, 15.803], [4.11, 8.176, 13.309], [7.617, 7.696, 14.316], [3.722, 2.149, 11.741], [3.519, 0.008, 16.903], [0.313, 5.495, 16.686], [4.79, 3.529, 11.15], [10.313, 7.712, 14.912], [4.087, 0.477, 12.318]]}, "structure_after_r2SCAN": {"cell_angstrom": [10.5, 10.5, 28.0], "elements": "O Si Si Si O O O Si O O O O O O O Si O O Si Si O O Si O O Si O O Si O Si O Si O Si O O O Si O O O O O Si Si O O O Si O O O O Si O O Si O O O O O Si O Si O Si Si Si O O O O Hf O O O Hf Hf O Hf O Hf Hf O O Hf O O O O Hf O O O O Hf Hf O O O Hf O O Hf O O O O Hf O Hf Hf O O Hf Hf Hf O O O O O O O O O Hf O O Hf Hf Hf Hf O O O O Hf O O O O Li Ga O Ga Li Li Ga O O O Ga Li O O O O", "tags": "0001010110010101001110110111000101111000000100001001010101111010110001011212121111122222121211121222222211212221121212112122121111212212112221111111111111111111", "positions_angstrom": [[7.743, 0.365, 5.522], [9.655, 6.299, 8.141], [7.18, 1.645, 6.398], [9.748, 7.721, 10.614], [1.966, 5.513, 5.724], [2.125, 2.112, 10.813], [10.245, 7.582, 7.356], [1.783, 8.905, 10.131], [1.117, 10.219, 10.789], [6.762, 8.245, 5.328], [7.498, 1.3, 7.976], [0.302, 1.675, 13.144], [8.402, 5.485, 7.491], [6.808, 8.881, 12.208], [0.429, 5.288, 8.063], [0.842, 8.757, 15.435], [3.124, 0.401, 6.749], [3.268, 7.054, 7.487], [3.039, 7.148, 12.398], [1.158, 3.059, 13.266], [8.828, 9.011, 10.37], [9.973, 4.476, 5.771], [4.027, 4.837, 10.578], [4.142, 10.114, 15.029], [5.882, 6.712, 7.315], [9.321, 4.463, 12.709], [9.966, 7.642, 12.172], [6.934, 10.473, 10.117], [1.796, 0.036, 7.619], [5.55, 1.588, 6.198], [4.544, 6.226, 8.073], [0.667, 7.781, 9.871], [3.195, 3.532, 8.165], [9.057, 6.563, 9.638], [9.474, 1.663, 12.165], [5.486, 0.437, 16.965], [8.535, 0.364, 12.282], [1.057, 1.199, 8.513], [6.973, 10.341, 8.524], [4.412, 6.795, 5.189], [4.245, 4.676, 7.691], [9.366, 8.758, 5.337], [4.045, 2.17, 8.274], [2.83, 4.285, 9.599], [7.913, 9.271, 5.917], [8.308, 4.665, 6.093], [7.144, 5.593, 5.29], [2.264, 9.379, 8.664], [1.086, 3.708, 14.788], [2.872, 6.86, 5.909], [5.365, 10.351, 8.166], [4.88, 6.0, 9.672], [7.734, 9.245, 7.566], [2.81, 8.204, 11.158], [6.051, 6.814, 5.704], [10.004, 1.763, 10.624], [7.751, 3.126, 6.067], [7.775, 9.802, 11.32], [1.816, 6.66, 13.294], [3.678, 5.774, 11.847], [0.401, 4.126, 12.278], [1.903, 3.441, 7.153], [8.349, 5.537, 12.045], [0.908, 4.65, 6.63], [8.63, 2.982, 12.643], [5.32, 0.735, 15.368], [0.64, 10.018, 6.648], [0.274, 8.526, 6.156], [4.538, 0.976, 7.316], [0.979, 1.235, 10.163], [1.712, 7.989, 5.519], [7.686, 5.79, 16.862], [9.614, 5.252, 14.149], [1.956, 5.58, 21.082], [1.704, 1.915, 18.262], [9.929, 2.085, 20.876], [7.049, 2.417, 17.88], [1.957, 9.08, 21.085], [5.175, 1.908, 18.531], [3.762, 7.044, 16.825], [1.408, 9.666, 14.23], [0.038, 5.441, 18.642], [0.318, 9.508, 16.757], [3.422, 9.079, 22.482], [6.087, 0.336, 21.381], [7.202, 2.087, 21.083], [4.674, 5.585, 20.898], [6.087, 7.334, 21.381], [2.149, 1.715, 16.345], [4.717, 0.333, 22.855], [4.947, 5.666, 17.76], [7.533, 3.836, 22.899], [9.92, 9.339, 18.554], [3.556, 3.28, 17.791], [1.397, 3.923, 19.243], [7.199, 9.086, 21.086], [0.839, 0.246, 19.218], [3.422, 2.079, 22.483], [8.679, 2.084, 22.463], [9.971, 7.335, 22.83], [7.531, 0.337, 22.898], [9.928, 5.584, 20.876], [3.421, 5.579, 22.48], [4.674, 9.085, 20.899], [0.125, 7.394, 19.109], [1.102, 5.886, 15.01], [2.274, 7.329, 22.899], [3.378, 0.837, 18.659], [2.274, 3.829, 22.898], [4.718, 7.331, 22.856], [0.842, 0.33, 21.364], [4.121, 8.662, 17.976], [3.598, 4.879, 19.051], [0.842, 3.829, 21.361], [8.63, 0.244, 18.984], [2.274, 0.329, 22.904], [8.708, 2.198, 18.848], [8.679, 5.583, 22.463], [3.121, 3.213, 15.524], [2.542, 6.298, 18.311], [9.973, 3.831, 22.831], [8.74, 4.444, 18.935], [9.97, 0.334, 22.831], [4.718, 3.833, 22.857], [6.443, 7.322, 19.217], [4.675, 2.086, 20.9], [6.543, 0.092, 14.535], [8.036, 8.696, 17.422], [6.105, 9.136, 18.129], [5.965, 0.223, 19.348], [1.957, 2.078, 21.085], [6.897, 5.426, 18.567], [0.842, 7.33, 21.361], [8.678, 9.084, 22.463], [5.905, 8.803, 13.98], [7.201, 5.585, 21.084], [3.044, 5.269, 15.656], [5.697, 7.979, 16.073], [7.532, 7.334, 22.898], [6.087, 3.835, 21.382], [9.927, 9.084, 20.876], [2.784, 2.871, 13.336], [10.245, 2.38, 17.665], [5.653, 3.883, 19.359], [3.309, 9.568, 19.468], [9.034, 6.96, 13.52], [4.856, 2.266, 15.195], [3.03, 9.96, 13.53], [7.467, 5.709, 10.443], [10.108, 3.545, 16.139], [7.567, 7.42, 16.177], [2.048, 7.695, 15.886], [4.033, 8.108, 13.333], [7.535, 7.575, 14.35], [3.669, 2.12, 11.786], [3.429, -0.183, 16.972], [0.202, 5.31, 16.752], [4.737, 3.499, 11.158], [10.244, 7.616, 14.964], [3.983, 0.437, 12.373]]}, "run_times": ["melt and quench of 2 cells with the learned potential PET-MAD, 64 runs (160 atoms): 3,092 to 6,317 s each on 4 vCPUs (AMD EPYC, Intel Xeon).", "r²SCAN relaxation, 128 runs (160 atoms): 94 to 675 s each on 16 vCPUs (AMD EPYC, Intel Xeon).", "HSE06 single point, 4 runs (160 atoms): 408 to 799 s each on 16 vCPUs (AMD EPYC, Intel Xeon)."]}